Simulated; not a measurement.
{"material": "amorphous Si₅₉Zn₂₆B₁₅ oxide", "family": "silicate glasses and oxynitrides", "design": {"base": "Si", "second": "B", "second_percent": 15, "third": "Zn", "third_percent": 26, "fourth": null, "fourth_percent": 0, "nitrogen": 0}, "nominal_atomic_percent": {"B": 5.63, "O": 62.48, "Si": 22.14, "Zn": 9.76}, "method": "One cell of this glass, which learned potentials quenched from the melt and DFT then relaxed. One cell's values scatter about the glass's. Springs kept the hot anions from pairing. So fast a quench leaves more disorder than a real glass has, and the composition may really crystallise or unmix. VASP then calculated the cells in r²SCAN+rVV10 at one k-point, without spin. A cell counts as relaxed if no force is over 0.15 eV/Å. A learned potential proposes how the ions follow a strain or a field, and directions in which it slides are pinned. That can leave one cell's modulus a fifth too high. The moduli are Voigt's averages, an upper bound. Neighbours are counted within 1.32 times the cation's usual distance to its three nearest anions, and their means are over the cations. The mean bond length averages each kind of bond's median. The formation energy is from the elements' crystals and molecules, whose runs had their own cutoff and k-meshes, with no correction. The electrons' responses are plain r²SCAN's. The spectrum is of independent electrons on a finer mesh, with the empty bands raised by HSE06's shift. Tauc's line is fitted where α is 30,000 to 200,000 per cm, and no gap is given where it ends well below the cells' lowest transitions. The index is at 633 nm, from ε∞ in a finite field, with that spectrum's dispersion.", "check_against_measurements": {"summary": "Against measurements on dense films and bulk glasses of oxides and oxynitrides, this method's mean error, and its root-mean-square error in a change, were: density 1% low and 5% (45 cases); Young's modulus 18% low and 21% (29 cases); index 1% high and 3% (34 cases); dielectric constant κ 3% low and 37% (76 cases); Tauc gap 13% low and 23% (31 cases, and 1 with no value). Over amorphous materials of all sorts, they were 1% high and 2% for 50 bond lengths, and 1% high and 13% for 53 coordination numbers. No formation energy or thermal conductivity was compared.", "properties": {"density": {"bar": "met", "least_change_taken_as_resolved": "12%"}, "Young's modulus": {"bar": "missed, with an error in a change of 21% (23% among films), against a bar of 11% and 64% for predicting no change", "least_change_taken_as_resolved": "26%"}, "refractive index": {"bar": "missed, with an error in a change of 4.1% among films, against a bar of 3.5% and 19% for predicting no change", "least_change_taken_as_resolved": "7%"}, "dielectric constant κ": {"bar": "missed, with an error in a change of 37% (45% among films), against a bar of 15% and 90% for predicting no change", "least_change_taken_as_resolved": "45%"}, "Tauc gap": {"bar": "missed, with an error in a change of 23%, against a bar of 9% and 39% for predicting no change", "least_change_taken_as_resolved": "26%"}, "mean bond length": {"bar": "missed, with an error in a change of 2.7% among films, against a bar of 2% and 22% for predicting no change", "least_change_taken_as_resolved": "4%"}, "mean coordination number": {"bar": "missed, with an error in a change of 13% (15% among films), against a bar of 10% and 69% for predicting no change", "least_change_taken_as_resolved": "17%"}}}, "atoms_in_the_cell": {"B": 6, "O": 65, "Si": 23, "Zn": 10}, "density_g_per_cm3": 2.669, "youngs_modulus_gpa": 57.134, "mean_coordination": 3.923, "mean_bond_length_angstrom": 1.7, "formation_energy_ev_per_atom": -2.588, "static_dielectric_constant": 5.068, "refractive_index": 1.527, "tauc_gap_ev": 4.875, "bulk_modulus_gpa": 44.281, "shear_modulus_gpa": 22.232, "electronic_dielectric_constant": 2.3, "hse06_gap_between_levels_at_gamma_ev": 5.338, "failures": [], "structure_from_the_learned_potential": {"cubic_cell_side_angstrom": 11.474, "positions_angstrom": {"B": [[2.318, 3.288, 4.108], [9.606, 6.485, 7.394], [3.425, 10.542, 6.742], [4.151, 1.67, 10.375], [0.887, 1.203, 4.388], [7.412, 6.407, 8.196]], "O": [[2.058, 1.993, 4.373], [10.108, 9.914, 0.143], [1.977, 7.169, 7.399], [8.513, 0.632, 11.423], [1.087, 4.27, 8.715], [3.755, 0.506, 10.986], [3.083, 2.631, 6.821], [2.019, 2.706, 10.672], [4.717, 10.427, 6.95], [9.468, 7.549, 10.302], [4.75, 9.654, 0.478], [3.218, 7.238, 5.018], [3.987, 1.737, 9.015], [2.447, 9.134, 3.321], [2.738, 9.682, 5.874], [10.125, 2.836, 1.383], [9.84, 5.184, 6.974], [6.662, 9.235, 2.309], [1.257, 5.551, 5.591], [7.445, 9.699, 11.332], [5.91, 0.137, 1.131], [9.071, 10.476, 9.402], [5.445, 4.864, 1.089], [2.627, 0.023, 7.361], [1.152, 11.345, 3.669], [10.718, 7.164, 7.802], [1.423, 4.138, 3.445], [5.564, 3.462, 6.335], [6.567, 7.207, 3.952], [1.091, 10.161, 1.3], [6.111, 6.534, 7.945], [9.906, 0.911, 7.686], [0.086, 9.759, 8.108], [6.855, 0.587, 5.574], [4.905, 2.589, 11.09], [9.187, 7.211, 3.691], [7.918, 5.635, 9.236], [7.405, 9.552, 4.747], [7.577, 3.533, 0.54], [4.851, 9.18, 4.251], [3.334, 11.322, 2.064], [8.838, 2.984, 5.764], [8.021, 5.345, 5.109], [8.245, 10.412, 7.016], [3.497, 3.831, 4.563], [11.199, 1.885, 3.752], [1.259, 1.673, 8.529], [0.566, 4.355, 0.587], [10.622, 9.098, 2.625], [10.905, 2.801, 10.283], [10.528, 4.597, 4.533], [7.634, 5.229, 2.593], [10.535, 0.238, 1.906], [0.234, 6.628, 3.372], [3.992, 4.951, 10.308], [7.545, 6.233, 0.237], [3.156, 3.796, 1.179], [9.322, 11.366, 4.779], [9.735, 5.027, 11.101], [3.65, 5.214, 6.757], [11.152, 8.606, 5.066], [0.371, 0.732, 5.692], [7.305, 0.869, 8.524], [1.119, 1.954, 1.533], [8.37, 7.05, 7.406]], "Si": [[10.67, 7.855, 3.684], [8.649, 0.035, 8.181], [4.037, 3.739, 6.098], [7.862, 6.263, 3.792], [11.074, 1.75, 2.139], [8.711, 6.193, 10.569], [0.866, 2.951, 9.529], [6.305, 9.942, 0.936], [6.35, 8.79, 3.834], [2.799, 1.532, 7.927], [7.956, 10.867, 5.47], [9.308, 4.515, 5.592], [4.306, 11.209, 0.797], [2.028, 10.516, 2.583], [7.072, 4.927, 1.096], [10.572, 3.772, 0.107], [1.728, 3.229, 0.722], [4.386, 4.119, 0.138], [2.59, 6.304, 6.179], [3.343, 8.795, 4.627], [0.497, 5.237, 4.182], [10.945, 10.212, 1.475], [8.763, 10.622, 11.003]], "Zn": [[0.614, 5.888, 8.149], [5.995, 0.102, 7.486], [4.961, 5.63, 8.97], [0.648, 8.512, 6.831], [0.237, 0.095, 7.644], [11.063, 10.517, 4.776], [10.291, 8.757, 9.141], [10.038, 1.514, 5.713], [7.138, 1.783, 0.345], [7.006, 2.448, 5.91]]}}, "structure_relaxed_by_dft": {"cubic_cell_side_angstrom": 11.436, "positions_angstrom": {"B": [[2.352, 3.266, 4.137], [9.551, 6.51, 7.386], [3.433, 10.378, 6.772], [4.141, 1.688, 10.357], [0.927, 1.18, 4.369], [7.316, 6.487, 8.143]], "O": [[2.106, 1.956, 4.347], [10.097, 9.937, 0.074], [2.003, 7.154, 7.41], [8.451, 0.686, 11.373], [1.001, 4.188, 8.583], [3.715, 0.553, 11.007], [3.047, 2.616, 6.823], [2.021, 2.745, 10.607], [4.69, 10.108, 7.085], [9.458, 7.541, 10.231], [4.738, 9.636, 0.446], [3.238, 7.154, 5.005], [4.009, 1.702, 8.995], [2.417, 9.041, 3.311], [2.711, 9.586, 5.861], [10.08, 2.835, 1.374], [9.732, 5.176, 7.045], [6.634, 9.191, 2.291], [1.26, 5.511, 5.644], [7.439, 9.691, 11.285], [5.894, 0.146, 1.146], [8.97, 10.525, 9.329], [5.435, 4.927, 1.027], [2.71, 11.434, 7.299], [1.15, 11.279, 3.654], [10.703, 7.168, 7.723], [1.438, 4.118, 3.493], [5.572, 3.407, 6.476], [6.507, 7.156, 3.936], [1.107, 10.105, 1.279], [6.032, 6.608, 7.806], [9.901, 0.968, 7.62], [0.082, 9.746, 8.056], [6.763, 0.539, 5.539], [4.894, 2.618, 11.061], [9.132, 7.179, 3.674], [7.751, 5.729, 9.231], [7.402, 9.49, 4.711], [7.554, 3.55, 0.526], [4.827, 9.154, 4.24], [3.343, 11.247, 2.105], [8.771, 2.959, 5.865], [7.983, 5.343, 5.143], [8.248, 10.398, 6.947], [3.527, 3.816, 4.611], [11.19, 1.881, 3.73], [1.287, 1.593, 8.528], [0.525, 4.365, 0.551], [10.577, 9.029, 2.555], [10.871, 2.725, 10.251], [10.489, 4.545, 4.627], [7.594, 5.168, 2.624], [10.53, 0.234, 1.885], [0.217, 6.57, 3.408], [3.99, 4.951, 10.179], [7.607, 6.261, 0.314], [3.138, 3.875, 1.13], [9.274, 11.368, 4.7], [9.678, 4.975, 10.929], [3.664, 5.181, 6.816], [11.109, 8.593, 5.025], [0.384, 0.731, 5.668], [7.269, 0.993, 8.23], [1.133, 1.985, 1.511], [8.338, 7.117, 7.413]], "Si": [[10.618, 7.816, 3.66], [8.641, 0.1, 8.077], [4.064, 3.694, 6.151], [7.816, 6.221, 3.805], [11.053, 1.755, 2.112], [8.668, 6.201, 10.516], [0.852, 2.903, 9.467], [6.29, 9.911, 0.924], [6.321, 8.741, 3.814], [2.823, 1.486, 7.911], [7.915, 10.84, 5.393], [9.234, 4.482, 5.661], [4.287, 11.178, 0.815], [2.027, 10.437, 2.582], [7.06, 4.941, 1.106], [10.503, 3.748, 0.066], [1.719, 3.273, 0.693], [4.375, 4.172, 0.079], [2.607, 6.268, 6.202], [3.332, 8.713, 4.608], [0.486, 5.192, 4.236], [10.922, 10.168, 1.434], [8.73, 10.645, 10.942]], "Zn": [[0.588, 5.842, 8.066], [6.001, 11.304, 7.372], [4.835, 5.627, 8.741], [0.676, 8.493, 6.778], [0.237, 0.113, 7.608], [11.0, 10.495, 4.739], [10.247, 8.754, 9.067], [10.03, 1.574, 5.589], [7.064, 1.806, 0.422], [7.038, 2.284, 6.436]]}}, "run_times": ["melt and quench on the learned potential PET-MAD-S 1.6 (with VASP's single points, to correct its pressure), 6 runs (96 to 104 atoms): 7,016 to 9,313 s each on 4 vCPUs (AMD EPYC).", "r²SCAN+rVV10 relaxation in VASP, 6 runs (96 to 104 atoms): 486 to 4,423 s each on 16 vCPUs (AMD EPYC, Intel Xeon).", "r²SCAN response to a field in VASP, 4 runs (101 to 104 atoms): 1,166 to 2,249 s each on 16 vCPUs (AMD EPYC, Intel Xeon).", "r²SCAN+rVV10 force constants in VASP, 4 runs (101 to 104 atoms): 1,259 to 1,963 s each on 16 vCPUs (AMD EPYC).", "r²SCAN+rVV10 elastic constants in VASP, 6 runs (96 to 104 atoms): 2,059 to 3,776 s each on 16 vCPUs (AMD EPYC).", "HSE06 levels in VASP, 4 runs (101 to 104 atoms): 209 to 263 s each on 16 vCPUs (AMD EPYC).", "r²SCAN optical spectrum in VASP, 4 runs (101 to 104 atoms): 690 to 1,043 s each on 16 vCPUs (AMD EPYC, Intel Xeon).", "r²SCAN response to a field in VASP (again, by damped steps, as the Born charges had missed their sum rule), 2 runs (104 atoms): 3,146 to 3,441 s each on 16 vCPUs (AMD EPYC)."]}